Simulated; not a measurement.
{"formula": "CoInGaO4", "space_group": "Imma", "property": "phonon spectrum", "method": {"name": "harmonic phonons by finite displacements in r²SCAN+U", "program": "The DFT code for the forces and phonopy 4.13 for the interpolation, with our own scripts for the force constants and sums", "known_error": "In our tests of r²SCAN on magnetic insulators, mostly with a U, the highest optical frequency at Γ, without any longitudinal shift, was typically 1% from the measured one and at worst 35% (17 crystals), and the entropy, which lacks the spins' part, up to 22% too low (4)."}, "notes": ["The force constants are from frozen waves at 5 distinct wavevectors, on a superlattice that is at least 11 Å across.", "The LO–TO splitting is from Born charges and ε∞ found by perturbation theory with PBEsol+U, on the crystal as relaxed in PBEsol+U, with a U of 3.32 eV on Co, so the longitudinal modes and the highest frequency are less sure than the rest.", "The sums over the modes are given whether or not the crystal survives to each temperature, and leave out anharmonicity, thermal expansion and the spins' part.", "An instability between the calculated wavevectors could be missed, as could a weak one to a uniform strain.", "The Debye temperature is that of a Debye spectrum with the same mean frequency, and can lie far from the usual one, which rests on the sound waves.", "The dispersion's lines are in the reciprocal axes of the conventional cell, and run from Γ up to the wave that doubles the primitive cell. A point with * is interpolated, which is least sure for the lowest branches, and can make a real mode imaginary. At ζ = 0 the longitudinal modes have their shift for that direction.", "Wavevectors q are in the reciprocal axes of the conventional cell.", "The remaining notes are on the crystal's structure and ground state.", "In our tests on oxides, the gap in r²SCAN with a U missed measured ones by 0.5 eV on average, and was about as often too wide as too narrow.", "r²SCAN+U can choose the wrong magnetic order, or give one to a crystal that really has none."], "structure": {"cell": {"a": 5.998, "b": 6.188, "c": 8.599}, "sites": [["Co", "4c", 0.25, 0.25, 0.25], ["In", "4a", 0, 0, 0], ["Ga", "4e", 0, 0.25, 0.6299], ["O", "8h", 0, 0.0053, 0.2506], ["O", "8i", 0.2498, 0.25, 0.0022]], "relaxed_in": "r²SCAN+U (U = 2.3 eV on Co)", "starting_structure": "a calculated one from the Alexandria database"}, "values": {"has_imaginary_modes": false, "highest_frequency_cm-1": 687, "optical_frequencies_at_gamma_cm-1": [104, 105, 112, 153, 168, 182, 185, 190, 192, 195, 205, 255, 283, 291, 292, 301, 312, 321, 331, 333, 364, 367, 375, 381, 388, 428, 446, 457, 459, 470, 494, 552, 554, 555, 556, 559, 583, 663, 687], "frequencies_at_zone_boundary_cm-1": {"q = (1/2, 0, 1/2)": [86, 87, 97, 118, 119, 132, 152, 157, 171, 171, 193, 220, 222, 236, 244, 259, 267, 302, 316, 326, 334, 347, 367, 375, 375, 380, 381, 416, 454, 457, 472, 472, 481, 490, 546, 548, 561, 569, 616, 632, 676, 678], "q = (0, 1/2, 1/2)": [90, 92, 95, 98, 106, 142, 168, 170, 180, 189, 193, 211, 218, 227, 233, 258, 266, 276, 298, 316, 330, 331, 356, 371, 400, 411, 413, 419, 453, 454, 464, 464, 485, 490, 549, 552, 554, 559, 610, 632, 677, 679], "q = (0, 0, 1)": [98, 104, 113, 127, 132, 139, 151, 178, 178, 179, 186, 213, 216, 234, 249, 255, 259, 263, 269, 322, 368, 369, 370, 373, 391, 401, 403, 419, 439, 460, 464, 479, 481, 522, 539, 548, 555, 561, 624, 640, 665, 669], "q = (1/2, 1/2, 0)": [106, 106, 112, 112, 152, 152, 163, 163, 173, 173, 205, 205, 212, 212, 251, 251, 270, 270, 312, 312, 361, 361, 368, 368, 377, 377, 428, 428, 444, 444, 485, 485, 491, 491, 544, 544, 554, 554, 651, 651, 653, 653]}, "dispersion_cm-1": {"(ζ, 0, 0)": {"ζ = 0": [0, 0, 0, 104, 105, 112, 153, 168, 182, 189, 190, 192, 195, 205, 255, 291, 292, 295, 301, 312, 321, 333, 364, 367, 369, 381, 388, 412, 428, 446, 457, 459, 470, 494, 552, 554, 556, 559, 583, 658, 663, 687], "ζ = 1/2*": [73, 88, 115, 119, 132, 135, 142, 153, 164, 173, 191, 206, 221, 246, 251, 255, 267, 301, 322, 327, 335, 336, 365, 373, 380, 387, 393, 418, 439, 457, 468, 471, 476, 508, 543, 552, 553, 573, 612, 644, 668, 677], "ζ = 1": [98, 104, 113, 127, 132, 139, 151, 178, 178, 179, 186, 213, 216, 234, 249, 255, 259, 263, 269, 322, 368, 369, 370, 373, 391, 401, 403, 419, 439, 460, 464, 479, 481, 522, 539, 548, 555, 561, 624, 640, 665, 669]}, "(0, ζ, 0)": {"ζ = 0": [0, 0, 0, 104, 106, 112, 153, 168, 182, 185, 190, 192, 195, 205, 255, 283, 291, 297, 301, 312, 321, 331, 333, 364, 367, 375, 381, 420, 446, 457, 459, 470, 493, 494, 552, 554, 555, 556, 583, 640, 663, 687], "ζ = 1/2*": [84, 96, 97, 111, 124, 151, 168, 169, 170, 175, 179, 200, 215, 243, 249, 255, 259, 284, 289, 316, 324, 347, 360, 370, 384, 401, 432, 437, 437, 440, 463, 474, 481, 510, 548, 551, 553, 554, 612, 638, 664, 682], "ζ = 1": [98, 104, 113, 127, 132, 139, 151, 178, 178, 179, 186, 213, 216, 234, 249, 255, 259, 263, 269, 322, 368, 369, 370, 373, 391, 401, 403, 419, 439, 460, 464, 479, 481, 522, 539, 548, 555, 561, 624, 640, 665, 669]}, "(0, 0, ζ)": {"ζ = 0": [0, 0, 0, 104, 105, 112, 153, 169, 182, 185, 192, 192, 195, 205, 255, 283, 292, 295, 301, 312, 321, 331, 333, 364, 375, 381, 388, 428, 442, 446, 457, 459, 473, 494, 552, 555, 556, 559, 583, 644, 667, 687], "ζ = 1/2*": [65, 67, 113, 115, 117, 119, 152, 153, 178, 185, 186, 187, 212, 230, 255, 272, 276, 278, 299, 323, 332, 355, 355, 365, 375, 390, 392, 424, 451, 453, 462, 473, 478, 487, 547, 555, 557, 578, 583, 642, 666, 683], "ζ = 1": [98, 104, 113, 127, 132, 139, 151, 178, 178, 179, 186, 213, 216, 234, 249, 255, 259, 263, 269, 322, 368, 369, 370, 373, 391, 401, 403, 419, 439, 460, 464, 479, 481, 522, 539, 548, 555, 561, 624, 640, 665, 669]}}, "density_of_states": {"bin_width_cm-1": 40, "percent_of_modes": [0, 1, 8, 8, 9, 7, 8, 5, 6, 10, 4, 10, 4, 8, 2, 2, 6, 1]}, "mean_frequency_cm-1": 345, "mean_frequency_by_element_cm-1": {"Co": 209, "In": 185, "Ga": 239, "O": 446}, "debye_temperature_of_the_mean_frequency_K": 662, "widest_gap_cm-1": 17, "branch_groups": [{"branches": 34, "range_cm-1": [0, 522], "kinetic_energy_percent": {"O": 49, "Co": 18, "In": 17, "Ga": 16}}, {"branches": 8, "range_cm-1": [539, 687], "kinetic_energy_percent": {"O": 93}}], "zero_point_energy_meV_per_atom": 64.2, "vibrational_free_energy_meV_per_atom": {"50 K": 64, "100 K": 63, "200 K": 54, "298 K": 38, "600 K": -47, "1000 K": -216}, "vibrational_entropy_J_per_K_mol_atoms": {"50 K": 0.9, "100 K": 4.2, "200 K": 12.1, "298 K": 19.1, "600 K": 34.2, "1000 K": 46.4}, "isochoric_heat_capacity_J_per_K_mol_atoms": {"50 K": 2.4, "100 K": 7.5, "200 K": 15.4, "298 K": 19.4, "600 K": 23.3, "1000 K": 24.3}, "isochoric_specific_heat_at_298_K_J_per_g_K": 0.442, "mean_on_site_force_constant_N_per_m": {"Co": 176, "In": 309, "Ga": 300, "O": 205}, "rms_displacement_along_one_axis_at_298_K_Å": {"Co": 0.071, "In": 0.064, "Ga": 0.063, "O": 0.073}, "rms_displacement_along_one_axis_at_0_K_Å": {"Co": 0.04, "In": 0.032, "Ga": 0.036, "O": 0.053}, "rms_displacement_by_axis_at_298_K_Å": {"Co": {"a": 0.071, "b": 0.073, "c": 0.068}, "In": {"a": 0.068, "b": 0.058, "c": 0.065}, "Ga": {"a": 0.061, "b": 0.065, "c": 0.063}, "O": {"a": 0.073, "b": 0.073, "c": 0.073}}}, "ground_state": {"method": "r²SCAN+U", "program": "dft", "energy_above_hull_meV_per_atom": 42, "magnetic_order": "antiferromagnetic"}, "notes_on_the_results": {"notes": ["The optical frequencies at Γ are without the shift of the longitudinal modes, which takes none above the highest.", "The zone's boundary is listed only where a wave doubles the cell. The softest mode there has 71% of its kinetic energy on In, 15% on O and 11% on Ga, and moves the atoms mostly along b.", "The forces are those of its calculated antiferromagnetic order at 0 K."]}, "run_times": {"this_property": ["r²SCAN+U single point, 65 runs (spin-polarised): from 54 s (28 atoms, 96 k-points) to 7.8 min (56 atoms, 48 k-points) on 16 vCPUs, summing to 3.5 h.", "PBEsol+U single point, 2 runs (28 atoms, 36 k-points, spin-polarised): 29 to 32 s each on 4 vCPUs (Intel Xeon).", "PBEsol+U single point, 2 runs (28 atoms, spin-polarised): 23 s (144 k-points) and 40 s (192 k-points) on 16 vCPUs (Intel Xeon).", "PBEsol+U search for the lowest filling of the orbitals (28 atoms, 8 k-points, spin-polarised, light settings): 84 s on 4 vCPUs (Intel Xeon).", "PBEsol+U relaxation (28 atoms, 72 k-points, spin-polarised, 6 steps): 63 s on 16 vCPUs (Intel Xeon).", "PBEsol+U single point with band energies, 2 runs (28 atoms, 144 k-points, spin-polarised): 15 s (bands at 4 k-points) and 21 s (bands at 102 k-points) on 16 vCPUs.", "PBEsol+U DFPT permittivity and Born charges with their ground state (28 atoms, 72 k-points, 384-point k-mesh for the field's response in a reduced basis, spin-polarised): 13 min on 16 vCPUs (Intel Xeon).", "phonopy, phonon spectrum and thermal properties from given force constants (14 atoms): 11 s on 4 vCPUs (Intel Xeon).", "phonopy, phonon density of states from given force constants (14 atoms): 6 s on 4 vCPUs (Intel Xeon).", "phonopy, phonon dispersion from given force constants (14 atoms): 1 s on 4 vCPUs (Intel Xeon).", "Together these used 60 vCPU-hours."]}}